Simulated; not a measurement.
{"conductor": "Ir (fcc)", "grain_boundary": "asymmetric 52.2° boundary (3 -4 0)/(2 -11 10) (Σ75)", "guest": "O", "series": ["One O atom in each repeat of the asymmetric 52.2° boundary (3 -4 0)/(2 -11 10) (Σ75) of Ir (fcc)"], "method_of_the_energies": "Plane-wave PAW DFT in our DFT code, at 0 K, without vibrations or spin–orbit coupling. The periodic cell has 241 atoms, and two boundaries about 16 Å apart, which an inversion makes alike. r²SCAN relaxed its atoms (to 0.015 eV/Å, on a coarser mesh, and without the program's test for saddles) and its third vector. The energies are single points on a mesh of 18 k-points in the whole zone, in a single layer along the normal, with a Gaussian smearing of 0.15 eV extrapolated to none, and with the search for lower electronic states on. Those in PBEsol and RPBE are on r²SCAN's structures, scaled evenly to each method's own bulk volume. The plane waves fade out smoothly around 570 eV in r²SCAN, 510 eV in PBEsol and 510 eV in RPBE. The segregation energy is the cost of moving the guest to the boundary from the perfect crystal, so a negative one favours the boundary. In the perfect crystal the guest has the lowest of 4 forms that r²SCAN relaxed, in holes that a learned potential proposed or in an atom's place. That cell is fixed, and has 144 sites and 70 k-points. Any of the host's atoms that are gained or lost count at the bulk's energy. The clean boundary has the same cutoffs and k-points.", "method_of_the_resistance": "Landauer transmission at zero bias between two semi-infinite perfect crystals, from plane-wave PAW DFT in our DFT code, in r²SCAN, PBEsol, LAK (the meta-GGA of Lebeda, Aschebrock and Kümmel) and PBEsol+SOC (with spin–orbit coupling), all on one structure. The junction's potential comes from a slab of 355 atoms, with about 15 Å or more of each crystal, k-points that span 38 Å or more, a Gaussian smearing of 0.1 eV and no search for lower electronic states. Each crystal's potential comes from a bulk run of its own. The plane waves fade out smoothly around 570 eV in r²SCAN, 510 eV in PBEsol, 570 eV in LAK and 510 eV in PBEsol+SOC. The conductance per area, G, is averaged over the electrons' energies at 300 K, with the atoms at rest, and is summed over 42 inequivalent k-points in r²SCAN, on a fixed mesh of 10×8. With G₁ and G₂ the perfect crystals' ballistic conductances, the specific resistance is 1/G − (1/G₁ + 1/G₂)/2, a formula that takes the arriving electrons' directions to be randomised. 1 fΩ m² is 10⁻¹⁵ Ω m². The junction is one boundary of the periodic cell, cut midway to the next on each side, and not relaxed again. The program's second, refined self-consistent run was left out.", "structure_found_by": "The clean boundary is the lowest that r²SCAN relaxed after a search on learned potentials. The learned potential PET-MAD relaxed one O atom in each of 183 of the boundary's holes, which gave 132 unlike sites that lie within 4 Å of its plane and beside a disturbed atom. This series takes that potential's three lowest, and others spread evenly over its ranks. This one was number 2 from the lowest, and r²SCAN relaxed it, with no annealing. The guests repeat with the cell.", "tests": "For three lone O and C atoms at such boundaries in Ru and Cu, finer meshes at the boundary changed the segregation energy by at most 0.025 eV (2.5%). A finer sum over k-points, with 15 Å of each crystal in place of 11, changed the added resistance by at most 3% of itself. Thicker grains weren't tested with a guest. Without one, grains about 1.7 times as thick changed the resistance by 7% in MoSi2, by 4% in Cu and by under 2% in seven other conductors. On 15 ordered grain boundaries in 11 conductors, 25 Å of each crystal in the slab changed the resistance by at most 0.5%. As a second code, SIESTA with TBtrans repeated 21 of our smaller general boundaries and faults in PBEsol, on the same structures and by the same formula. Of those, 9 had guests, and all were drawn at random. Our DFT code's whole resistance differed from SIESTA's by a median 0.9%, and by at most 19%.", "lab_check": "We found no usable measurement of what a known amount of an impurity adds to a boundary's resistance. On elemental metals' clean boundaries this method missed its lab check, as in earlier studies, since real polycrystals resisted up to several times as much. These energies haven't been compared with measurements.", "geometry": {"chosen": "At random, from the boundaries with unlike planes on the two sides that fit a small periodic cell, are turned by over 15° and lie over 10° from a symmetric one, leaving out those near Σ3 to Σ11. It stands for a general boundary, but isn't a draw from a real film's.", "lower grain": {"plane": "(3 -4 0)", "along_x": "[4 3 1]"}, "upper grain": {"plane": "(2 -11 10)", "along_x": "[5 0 -1]"}, "disorientation_deg": 52.2, "that_smallest_equivalent_rotation's_axis_from_the_boundary's_normal_deg": 90, "sigma": 75, "largest_strain_of_either_grain_in_the_plane_percent": 0.0, "r²SCAN_lattice_constants_A": [3.845, 3.845, 3.845]}, "guests_per_nm2": 0.9, "segregation_energy_eV": {"r²SCAN": -1.96, "PBEsol": -2.18, "RPBE": -1.81}, "resistance": {"r²SCAN": {"specific_resistance_fOhm_m2": 0.597, "conductance_per_fOhm_m2": 0.9166, "perfect_crystal's_ballistic_conductance_per_fOhm_m2": {"lower grain": 2.04, "upper grain": 2.01}, "percent_of_channels_reflected": {"lower grain": 55.1, "upper grain": 54.4}, "percent_that_must_reflect_for_want_of_a_channel_at_the_same_wavevector_of_this_cell": {"lower grain": 4.0, "upper grain": 3.0}, "change_in_the_resistance_on_every_other_k_point_percent": -0.1}, "PBEsol": {"specific_resistance_fOhm_m2": 0.58, "conductance_per_fOhm_m2": 0.9354, "perfect_crystal's_ballistic_conductance_per_fOhm_m2": {"lower grain": 2.06, "upper grain": 2.03}, "percent_of_channels_reflected": {"lower grain": 54.6, "upper grain": 53.9}, "percent_that_must_reflect_for_want_of_a_channel_at_the_same_wavevector_of_this_cell": {"lower grain": 4.0, "upper grain": 3.0}, "change_in_the_resistance_on_every_other_k_point_percent": 0.0}, "LAK": {"specific_resistance_fOhm_m2": 0.629, "conductance_per_fOhm_m2": 0.8838, "perfect_crystal's_ballistic_conductance_per_fOhm_m2": {"lower grain": 2.01, "upper grain": 1.97}, "percent_of_channels_reflected": {"lower grain": 55.9, "upper grain": 55.2}, "percent_that_must_reflect_for_want_of_a_channel_at_the_same_wavevector_of_this_cell": {"lower grain": 4.0, "upper grain": 3.0}, "change_in_the_resistance_on_every_other_k_point_percent": -0.2}, "PBEsol+SOC": {"specific_resistance_fOhm_m2": 0.62, "conductance_per_fOhm_m2": 0.8792, "perfect_crystal's_ballistic_conductance_per_fOhm_m2": {"lower grain": 1.95, "upper grain": 1.92}, "percent_of_channels_reflected": {"lower grain": 54.8, "upper grain": 54.3}, "percent_that_must_reflect_for_want_of_a_channel_at_the_same_wavevector_of_this_cell": {"lower grain": 4.0, "upper grain": 3.0}, "change_in_the_resistance_on_every_other_k_point_percent": -0.3}}, "its_range_across_methods_as_percent_of_their_mean": 8.1, "resistivity_that_one_such_boundary_across_a_line_every_10_nm_would_add_uOhm_cm": {"r²SCAN": 5.97, "PBEsol": 5.8, "LAK": 6.29, "PBEsol+SOC": 6.2}, "the_clean_boundary": {"r²SCAN_energy_J_m2": 1.83, "specific_resistance_fOhm_m2": {"r²SCAN": 0.587, "PBEsol": 0.573, "LAK": 0.616, "PBEsol+SOC": 0.612}}, "added_resistance": {"fOhm_m2": {"r²SCAN": 0.01, "PBEsol": 0.007, "LAK": 0.013, "PBEsol+SOC": 0.009}, "as_percent_of_the_clean": {"r²SCAN": 1.8, "PBEsol": 1.3, "LAK": 2.1, "PBEsol+SOC": 1.4}, "agreement": "It's within our margin of 1.5% in some of the methods.", "fOhm_m2_on_every_other_k_point": {"r²SCAN": 0.009, "PBEsol": 0.007, "LAK": 0.011, "PBEsol+SOC": 0.007}}, "the_boundary": {"about": "In r²SCAN, against the perfect crystal with as many atoms. An atom is disturbed if its dozen or so nearest neighbours lie, as a root mean square, over 0.27 Å from their places on either side. Those counts, the distances and the holes are of the host's atoms alone. A guest's neighbours reach to 1.25 times its shortest bond to another element, allowing for the atoms' sizes.", "guests": [{"height_over_the_boundary's_plane_A": -1.1, "neighbours_A": [["Ir", 1.94], ["Ir", 1.95], ["Ir", 1.98]], "Voronoi_volume_A3": 13.2, "Bader_charge_e": -0.89}], "the_guest_in_the_bulk": {"sort": "in an atom's place", "neighbours_A": [["Ir", 1.98], ["Ir", 1.98], ["Ir", 1.98]], "Voronoi_volume_A3": 13.6, "Bader_charge_e": -0.85}, "farthest_that_a_host_atom_moved_A": 0.27, "with_the_guests": {"repeat's_area_A2": 110.9, "excess_volume_A3_per_A2": 0.4, "disturbed_atoms_per_nm2": 36.1, "thickness_of_their_layer_A": 7.7, "change_in_pairs_within_3.28_A_per_nm2": {"Ir–Ir": -24.4}, "shortest_distances_A": {"Ir–Ir": {"here": 2.48, "in_the_bulk": 2.72}}, "roomiest_hole's_distance_to_its_atoms_A": {"here": 2.26, "in_the_bulk": 1.92}}, "clean": {"repeat's_area_A2": 110.9, "excess_volume_A3_per_A2": 0.33, "disturbed_atoms_per_nm2": 36.1, "thickness_of_their_layer_A": 7.7, "change_in_pairs_within_3.28_A_per_nm2": {"Ir–Ir": -25.3}, "shortest_distances_A": {"Ir–Ir": {"here": 2.49, "in_the_bulk": 2.72}}, "roomiest_hole's_distance_to_its_atoms_A": {"here": 2.28, "in_the_bulk": 1.92}}}, "structure": {"repeat_in_the_plane_A": [[9.8028, 0.0, 0.0], [2.2622, 11.3109, 0.0]], "lower_crystal": {"fills_the_heights_below_A": 0.0, "vectors_A": [[0.7541, 3.7703, 0.0], [-9.0487, 3.7703, 0.0], [-2.6392, 0.5278, 0.3845]], "atoms_A": [["Ir", 2.828, 7.277, -0.192]]}, "atoms_between_A": [["Ir", 9.235, 4.027, 0.18], ["Ir", 8.479, 0.262, 0.182], ["Ir", 10.0, 7.817, 0.184], ["Ir", 7.347, 8.32, 0.562], ["Ir", 5.845, 0.795, 0.581], ["Ir", 6.603, 4.569, 0.584], ["Ir", 4.71, 8.863, 0.939], ["Ir", 3.941, 5.092, 0.963], ["Ir", 3.207, 1.325, 0.981], ["Ir", 2.073, 9.404, 1.331], ["Ir", 1.309, 5.601, 1.336], ["Ir", 0.559, 1.847, 1.368], ["Ir", 9.234, 9.919, 1.696], ["Ir", 8.492, 6.144, 1.714], ["Ir", 7.731, 2.36, 1.768], ["Ir", 5.84, 6.668, 2.098], ["Ir", 6.589, 10.451, 2.098], ["Ir", 5.089, 2.917, 2.113], ["Ir", 3.188, 7.21, 2.484], ["Ir", 3.952, 10.978, 2.52], ["Ir", 2.445, 3.432, 2.521], ["Ir", 10.383, 7.744, 2.854], ["Ir", 9.61, 3.951, 2.879], ["Ir", 8.857, 0.185, 2.882], ["Ir", 7.735, 8.225, 3.247], ["Ir", 6.998, 4.481, 3.254], ["Ir", 6.214, 0.71, 3.305], ["Ir", 5.059, 8.762, 3.609], ["Ir", 4.332, 5.045, 3.644], ["Ir", 3.559, 1.271, 3.685], ["Ir", 1.695, 5.552, 4.036], ["Ir", 0.943, 1.749, 4.05], ["Ir", 2.469, 9.372, 4.056], ["Ir", 9.592, 9.748, 4.319], ["Ir", 8.908, 6.069, 4.399], ["Ir", 8.1, 2.282, 4.486], ["Ir", 6.949, 10.284, 4.726], ["Ir", 5.427, 2.911, 4.758], ["Ir", 6.256, 6.568, 4.768], ["Ir", 2.825, 3.452, 5.186], ["Ir", 3.592, 7.118, 5.194], ["Ir", 4.374, 10.957, 5.262], ["Ir", 10.863, 7.681, 5.515], ["Ir", 10.028, 3.856, 5.594], ["O", 9.797, 10.977, 5.813], ["Ir", 7.414, 4.438, 5.923], ["Ir", 8.185, 8.2, 6.042], ["Ir", 5.975, 0.86, 6.049], ["Ir", 5.522, 8.579, 6.184], ["Ir", 4.791, 4.928, 6.287], ["Ir", 9.738, 1.398, 6.468], ["Ir", 2.51, 9.75, 6.663], ["Ir", 2.217, 5.532, 6.935], ["Ir", 9.393, 5.964, 6.982], ["Ir", 3.704, 1.968, 7.0], ["Ir", 6.33, 10.738, 7.206], ["Ir", 6.717, 6.496, 7.386], ["Ir", 7.473, 2.482, 7.549], ["Ir", 10.176, 11.066, 7.72], ["Ir", 10.315, 8.385, 7.881], ["Ir", 1.354, 3.121, 7.924], ["Ir", 1.733, 0.366, 8.062], ["Ir", 4.335, 9.043, 8.383], ["Ir", 4.442, 6.368, 8.407], ["Ir", 5.132, 3.61, 8.532], ["Ir", 5.56, 0.975, 8.679], ["Ir", 8.143, 9.558, 8.742], ["Ir", 8.929, 4.227, 9.026], ["Ir", 9.325, 1.532, 9.13], ["Ir", 8.524, 6.936, 9.141], ["Ir", 2.126, 10.088, 9.332], ["Ir", 2.411, 7.424, 9.465], ["Ir", 2.762, 4.76, 9.489], ["Ir", 3.237, 2.07, 9.628], ["Ir", 5.91, 10.66, 9.83], ["Ir", 6.217, 7.958, 9.895], ["Ir", 6.585, 5.328, 9.964], ["Ir", 7.032, 2.657, 10.159], ["Ir", 9.669, 11.219, 10.328], ["Ir", 10.016, 8.548, 10.534], ["Ir", 10.388, 5.86, 10.631], ["Ir", 0.97, 3.178, 10.667], ["Ir", 1.358, 0.482, 10.811], ["Ir", 4.004, 9.09, 11.005], ["Ir", 4.341, 6.402, 11.106], ["Ir", 4.733, 3.729, 11.184], ["Ir", 5.123, 1.029, 11.344], ["Ir", 7.747, 9.647, 11.485], ["Ir", 8.139, 6.965, 11.691], ["Ir", 8.488, 4.285, 11.701], ["Ir", 8.874, 1.572, 11.85], ["Ir", 11.534, 10.212, 12.027], ["Ir", 2.106, 7.518, 12.151], ["Ir", 2.486, 4.819, 12.236], ["Ir", 2.848, 2.142, 12.347], ["Ir", 5.494, 10.755, 12.509], ["Ir", 5.871, 8.061, 12.652], ["Ir", 6.244, 5.379, 12.755], ["Ir", 6.617, 2.695, 12.869], ["Ir", 6.998, 0.001, 13.03], ["Ir", 9.637, 8.628, 13.188], ["Ir", 10.021, 5.929, 13.302], ["Ir", 10.389, 3.243, 13.369], ["Ir", 0.981, 0.562, 13.525], ["Ir", 3.614, 9.182, 13.681], ["Ir", 3.983, 6.484, 13.789], ["Ir", 4.366, 3.79, 13.901], ["Ir", 4.743, 1.108, 14.037], ["Ir", 7.378, 9.726, 14.172], ["Ir", 7.752, 7.041, 14.334], ["Ir", 8.136, 4.35, 14.397], ["Ir", 8.51, 1.661, 14.542], ["Ir", 11.156, 10.285, 14.693], ["Ir", 1.735, 7.596, 14.821], ["Ir", 2.105, 4.902, 14.933], ["Ir", 2.478, 2.216, 15.053], ["Ir", 5.12, 10.834, 15.2], ["Ir", 5.499, 8.143, 15.337], ["Ir", 5.872, 5.452, 15.45], ["Ir", 6.253, 2.766, 15.566], ["Ir", 6.628, 0.076, 15.711]], "upper_crystal": {"fills_the_heights_above_A": 15.775, "vectors_A": [[9.8028, 0.0, 0.0], [2.2622, 11.3109, 0.0], [0.377, -2.6895, 0.1282]], "atoms_A": [["Ir", 6.628, 0.076, 15.711]]}}, "run_times": ["relaxations of the guest in the boundary's holes, on the learned potential PET-MAD (241 atoms): 737 s on 32 vCPUs (Intel Xeon).", "r²SCAN relaxation of the boundary with its guest, in our DFT code (241 atoms): 1,004 s on 32 vCPUs (Intel Xeon).", "r²SCAN relaxation of the clean boundary, in our DFT code (239 atoms): 13 s on one H200.", "relaxations of the guest in the perfect crystal's holes, on the learned potential PET-MAD (145 atoms): 149 s on 32 vCPUs (AMD EPYC).", "r²SCAN relaxation of the guest in the perfect crystal, in our DFT code, 4 runs (144 to 145 atoms): 18 to 30 s each on one H200.", "r²SCAN single point of the perfect supercell, in our DFT code, 2 runs (144 atoms): 12 to 70 s each on one H200.", "r²SCAN single point of the guest in the perfect crystal, in our DFT code (144 atoms): 111 s on one H200.", "PBEsol relaxation of the bulk, in our DFT code (1 atoms): 6 s on 16 vCPUs (AMD EPYC).", "PBEsol single point of the guest in the perfect crystal, in our DFT code (144 atoms): 69 s on one H200.", "PBEsol single point of the perfect supercell, in our DFT code (144 atoms): 47 s on one H200.", "RPBE relaxation of the bulk, in our DFT code (1 atoms): 9 s on 16 vCPUs (AMD EPYC).", "RPBE single point of the guest in the perfect crystal, in our DFT code (144 atoms): 69 s on one H200.", "RPBE single point of the perfect supercell, in our DFT code (144 atoms): 40 s on one H200.", "r²SCAN single point of the bicrystal with its guests, in our DFT code (241 atoms): 96 s on one H100.", "r²SCAN single points of the grains' perfect crystals, in our DFT code (1 atoms): 13 s on one H200.", "PBEsol single point of the bicrystal with its guests, in our DFT code (241 atoms): 49 s on one H100.", "PBEsol single points of the grains' perfect crystals, in our DFT code (1 atoms): 9 s on one H200.", "RPBE single point of the bicrystal with its guests, in our DFT code (241 atoms): 62 s on one H100.", "RPBE single points of the grains' perfect crystals, in our DFT code (1 atoms): 13 s on one H200.", "r²SCAN single point of the bicrystal, in our DFT code (239 atoms): 85 s on one H200.", "PBEsol single point of the bicrystal, in our DFT code (239 atoms): 45 s on one H200.", "RPBE single point of the bicrystal, in our DFT code (239 atoms): 49 s on one H200.", "r²SCAN transmission in our DFT code (355 atoms): 376 s on one H100.", "PBEsol transmission in our DFT code (355 atoms): 304 s on one H100.", "LAK transmission in our DFT code (355 atoms): 396 s on one H100.", "transmission in our DFT code, with no result as it ran out of memory: 228 s on one H100.", "PBEsol+SOC transmission in our DFT code, in which at least one calculation stopped for want of memory, 2 runs: 6 to 1,769 s each on 32 vCPUs (Intel Xeon).", "PBEsol+SOC transmission in our DFT code, 2 runs (354 to 355 atoms): 4,566 to 4,762 s each on one H100.", "r²SCAN transmission in our DFT code (354 atoms): 348 s on one H200.", "PBEsol transmission in our DFT code (354 atoms): 281 s on one H200.", "LAK transmission in our DFT code (354 atoms): 348 s on one H200.", "transmission in our DFT code, with no result as it ran out of memory: 138 s on one H200.", "r²SCAN relaxation of the boundary with its guests taken out again, in our DFT code (239 atoms): 630 s on 32 vCPUs (AMD EPYC 9755)."]}